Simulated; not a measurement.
{"formula": "Cs2KScCl6", "space_group": "Fm-3m", "property": "Seebeck coefficient against doping and temperature", "of": {"carriers": "holes"}, "method": {"name": "Boltzmann equation at a constant relaxation time, on r²SCAN's bands with spin–orbit coupling and without rVV10", "program": "The DFT code and BoltzTraP2 26.3.1", "known_error": "In our only tests with gaps over 1 eV in r²SCAN, on three oxides and TiCoSb, whose gaps reach 2.2 eV, it fell short of all 14 measured coefficients, typically by a third."}, "notes": ["BoltzTraP2 interpolated the bands from 24 k-points that symmetry leaves distinct, and misses further points near the edges by about 1 meV.", "Each mass is that of one parabolic band with as many holes and the same conductivity or Seebeck coefficient.", "While one sign of carrier conducts, the coefficient depends on how the relaxation time changes with energy, and not on its length. The second set of values has scattering in proportion to the density of states, which in doped crystals missed measurements by more, nearly always falling short, and sometimes had the wrong sign.", "Doping only moves the Fermi level in the static crystal's bands, which is crude at 10²¹ per cm³. Phonon drag and polarons are left out, and whether the crystal can be so doped or so heated isn't calculated.", "The remaining notes are on the crystal's structure and ground state.", "The gap of a halide in r²SCAN+rVV10 is typically 25 to 35% too narrow, by our tests."], "caution": "Some of these results are doubtful; see the notes after them.", "values": {"net_doping_per_cm3": [1e+18, 1e+19, 1e+20, 1e+21], "seebeck_coefficient_microvolt_per_K": {"300 K": [746, 548, 350, 154], "600 K": [798, 599, 401, 202], "900 K": [830, 632, 433, 235]}, "seebeck_coefficient_with_scattering_by_density_of_states_microvolt_per_K": {"300 K": [696, 498, 304, 128], "600 K": [770, 572, 374, 177], "900 K": [807, 609, 411, 213]}, "conductivity_over_relaxation_time_1e18_per_ohm_m_s": {"300 K": [0.0088, 0.088, 0.88, 8.3], "600 K": [0.0066, 0.066, 0.66, 6.1], "900 K": [0.005, 0.05, 0.5, 4.7]}, "fermi_level_below_the_valence_band_top_eV": {"300 K": [-0.16, -0.1, -0.04, 0.03], "600 K": [-0.38, -0.26, -0.14, -0.01], "900 K": [-0.61, -0.43, -0.26, -0.07]}, "conductivity_mass_in_electron_masses": {"300 K": [3.2, 3.2, 3.2, 3.4], "600 K": [4.2, 4.3, 4.3, 4.6], "900 K": [5.6, 5.6, 5.6, 6.0]}, "seebeck_mass_in_electron_masses": {"300 K": [7.1, 7.1, 7.0, 6.3], "600 K": [5.3, 5.3, 5.2, 4.9], "900 K": [4.5, 4.5, 4.5, 4.3]}, "highest_power_factor_over_relaxation_time_1e10_W_per_m_K2_s": {"300 K": 20, "600 K": 25, "900 K": 26}, "doping_at_that_power_factor_per_cm3": {"300 K": 7e+20, "600 K": 1e+21, "900 K": 1e+21}, "seebeck_coefficient_at_that_power_factor_microvolt_per_K": {"300 K": 180, "600 K": 202, "900 K": 235}, "gap_of_these_bands_eV": 4.54}, "structure": {"cell": {"a": 10.805}, "sites": [["Cs", "8c", 0.25, 0.25, 0.25], ["K", "4a", 0, 0, 0], ["Sc", "4b", 0.5, 0.5, 0.5], ["Cl", "24e", 0.2708, 0, 0]], "relaxed_in": "r²SCAN+rVV10", "starting_structure": "a calculated one from the Materials Project"}, "ground_state": {"method": "r²SCAN+rVV10", "program": "dft", "energy_above_hull_meV_per_atom": 0, "magnetic_order": "none"}, "notes_on_the_results": {"notes": ["The bands have a gap of 4.54 eV, against a gap of 4.56 eV without spin–orbit coupling.", "Within 0.3 eV of their top, the valence bands have maxima at Γ (one valley, shared by 2 bands), at Γ (one valley, 0.06 eV lower) and at Γ (one valley, shared by 2 bands, 0.22 eV lower).", "The highest power factor is sought among the dopings of 10¹⁷ to 10²¹ per cm³ that give the coefficient the carriers' own sign, and leave the Fermi level within 0.5 eV of the gap. At 600 and 900 K it is still rising at one of those limits."]}, "run_times": {"this_property": ["r²SCAN single point, 2 runs (10 atoms): 6 s (3×3×3 k-mesh) and 8 s (5×5×5 k-mesh) on 4 vCPUs (AMD EPYC).", "r²SCAN single point with band energies, 2 runs (10 atoms, 3×3×3 k-mesh): 6 s (bands at 6 k-points) and 9 s (bands at 21 k-points) on 4 vCPUs (AMD EPYC).", "r²SCAN+SOC single point with band energies, 2 runs (10 atoms, 3×3×3 k-mesh): 7 s (bands at 10 k-points) and 9 s (bands at 38 k-points) on 16 vCPUs (AMD EPYC).", "BoltzTraP2, band interpolation and Boltzmann transport (10 atoms, 12 bands, 24 irreducible k-points): 4 s on 4 vCPUs (AMD EPYC).", "BoltzTraP2, band interpolation and search for valleys (10 atoms, 12 bands, 24 irreducible k-points): 2 s on 4 vCPUs (AMD EPYC).", "Together these used 6.6 vCPU-minutes."]}}